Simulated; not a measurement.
{"formula": "Cu2HgSnSeS3", "space_group": "Cm", "property": "point defect", "of": {"defect": "interstitial H"}, "method": {"name": "r²SCAN supercell at one k-point, searched from several starting structures in PBEsol, corrected for its size, and set against HSE06's band edges", "program": "VASP 6.6.1, with our DFT code for the band edges and the permittivity, and pydefect 0.10.1 for the correction", "known_error": "Hydrogen's levels were 0.07 eV from measured ones on average in eight semiconductors; formation energies were 0.5 eV off for Schottky and Frenkel pairs, nearly all in halides, and a like calculation of neutral oxygen vacancies was 0.8 eV off; those tests had no host whose gap r²SCAN closes."}, "notes": ["Charges from +1 to −1 were calculated, in a supercell of 48 atoms whose images lie 10.5 Å apart. There, at one mean-value k-point, away from Γ, VASP relaxed 14 defect structures with PBEsol, and then, with r²SCAN, the best at each charge that the defect held. A relaxation stops, often at its first step in the second functional, once it is predicted to gain under 4 meV more in the first or 8 meV in the second, and that gain is counted. One that runs out of steps may have up to 50 meV left. The size correction (after Kumagai and Oba) uses a static permittivity of 14.2 to 17.0 by axis, from our DFT code's perturbation theory with r²SCAN. That functional gives this crystal next to no gap, so the permittivity is a rough one, from a coarse k-mesh that avoids the points of high symmetry.", "H₂ is taken as no richer than at 1000 K and 1 bar, and all else is at 0 K. Steam and hydrogen's other gaseous compounds are counted only as solids at 0 K, so in a crystal that hydrogen reduces easily the true formation energy is higher.", "The remaining notes are on the crystal's structure and ground state.", "r²SCAN puts Cu's and Ag's filled d levels too high, so such a compound's gap is typically 0.6 to 1.1 eV too narrow, and can close."], "caution": "Some of these results are doubtful; see the notes after them.", "values": {"host_band_gap_eV": 0.62, "stable_charges": [1, 0], "transition_levels": [{"charges": "+1/0", "above_valence_band_eV": 0.61, "below_conduction_band_eV": 0.01, "kind": "shallow donor"}], "formation_energy_with_fermi_level_at_valence_band_top_eV": {"+1": 0.8, "0": 1.42, "-1": 2.7}, "formation_energy_with_fermi_level_in_mid_gap_eV": 1.11, "growth_for_these_energies": {"favours_the_defect": "most", "chemical_potentials_from_elements_at_0_K_eV": {"H": -0.71}, "in_equilibrium_with": ["H₂ gas at 1000 K and 1 bar"]}}, "structure": {"cell": {"a": 7.993, "b": 7.996, "c": 6.811, "beta": 125.59}, "sites": [["Cu", "4b", 0, 0.2354, 0], ["Hg", "2a", 0.4927, 0, 0.4815], ["Sn", "2a", 0.9855, 0, 0.4834], ["Se", "2a", 0.3779, 0, 0.7762], ["S", "2a", 0.8892, 0, 0.7654], ["S", "4b", 0.351, 0.2607, 0.2053]], "relaxed_in": "r²SCAN", "starting_structure": "a calculated one from the Open Quantum Materials Database"}, "ground_state": {"method": "r²SCAN", "program": "our DFT code", "energy_above_hull_meV_per_atom": 26, "magnetic_order": "none"}, "notes_on_the_results": {"notes": ["Aligned by the mean electrostatic potential, HSE06's valence-band top lies 0.58 eV below r²SCAN's, and its conduction-band bottom 0.01 eV above r²SCAN's, whose gap is 0.04 eV with the supercell's settings. Since its bands meet or nearly do, r²SCAN's edges needn't be the same states as HSE06's, so whatever rests on them is rough. Spin–orbit coupling is left out, and may narrow that gap by up to a few tenths of an eV. Unless it is said below, a deep level stays put while those edges move, so its depth changes by that edge's shift.", "The level (+1/0) is shallow: no deeper state of its electron was found by a search that began in PBEsol, and a hydrogen-like model with a calculated band mass of 0.1 free-electron masses binds it by under 0.01 eV. No negative state was found to be stable in the gap (though the crossing (+1/−1) lies only 0.33 eV inside the conduction band).", "At a charge of +1, it has 1 S at 1.39 Å.", "At a charge of −1 it or the atoms near it can rearrange, but the best such structure that was found misses being stable by 0.67 eV where it comes nearest: it has 1 Sn at 1.78 Å.", "Only its likeliest places were calculated, so a lower one may have been missed. With so narrow a gap in r²SCAN the bands are far from parabolic, so the band mass is rough, and so is a shallow level's depth. Only the nearest neighbours are listed, so longer bonds may be left out."]}, "run_times": {"this_property": ["Our DFT code, r²SCAN single point (8 atoms, 60 k-points): 6 s on 4 vCPUs (AMD EPYC).", "Our DFT code, HSE06 single point with band energies, 2 runs (8 atoms, 80 k-points): 1.7 min (bands at 5 k-points) and 2.6 min (bands at 2 k-points) on 16 vCPUs (Intel Xeon).", "Our DFT code, HSE06 single point (8 atoms, 80 k-points): 80 s on 16 vCPUs (Intel Xeon).", "Our DFT code, r²SCAN single point with band energies (8 atoms, 5×5×5 k-mesh, bands at 4 k-points): 12 s on 4 vCPUs (AMD EPYC).", "Our DFT code, r²SCAN DFPT permittivity and Born charges with their ground state (8 atoms, 48 k-points): 3.1 min on 16 vCPUs (Intel Xeon).", "Our DFT code, r²SCAN DFPT Γ-point phonons with their ground state (8 atoms, 48 k-points): 11 min on 16 vCPUs (Intel Xeon).", "pydefect, finite-size charge corrections, 14 runs: 2 s each on 4 vCPUs (AMD EPYC), summing to 28 s.", "Its runs, timed or not, include those on the perfect crystal, and any on an element, but not those behind its hull of competing phases."]}}